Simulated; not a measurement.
{"formula": "La3Ni3Al2", "space_group": "Pnma", "property": "orbital make-up of the electronic states", "method": {"name": "r²SCAN, with Löwdin's projections of the states", "program": "our DFT code", "known_error": "In our tests on 61 crystals, our DFT code and VASP agreed within 0.05 eV on a centre and 1 point on a share nine times in ten, but another choice of orbitals often changes a share by 10 to 60% of itself, and typically moves a centre by 0.1 eV, or by 0.3 for an early metal's d and 0.7 for a metal's p."}, "notes": ["Our DFT code projects the states on free atoms' orbitals, made orthogonal by Löwdin's method, and our own script averages over energy, so counts and shares are approximate.", "A shell's centre is the mean energy of the middle 80% of its filled states, over all its element's atoms, and its marks are the means around their 10% and 90% points. Its count includes its share of the bonds, so a formally empty shell has one too.", "Energies are from the Fermi level, and states are counted down to −12 eV, or −17 for La 5d and Al 3p. A shell may have gaps between its marks, so its centre is a mean and needn't be a level. Weight in a distant band can pull a mark far out, and the centre too.", "Densities of states are of both spins, and are converged to about 5%, except beside narrow peaks and in dips. Those at the Fermi level are averaged over about 0.1 eV, so beside a steep edge they take in its tail.", "The rest of the states lies in shells that aren't named, such as most elements' outer s, or in no orbital, as between the atoms. Most metals' empty p shells aren't projected on, so their neighbours' counts and shares take in part of that weight.", "The d shell of La is wide enough to take in part of the neighbours' states, so its weight in the filled states and at the Fermi level can be too high.", "The f shell of La is empty in the free atom, so its count is mixed in from other states, and its weight in the filled states and at the Fermi level depends much on the projection."], "structure": {"cell": {"a": 7.793, "b": 13.818, "c": 6.466}, "sites": [["La", "4c", 0.1064, 0.25, 0.1197], ["La", "8d", 0.031, 0.6054, 0.3454], ["Ni", "4c", 0.2701, 0.25, 0.5491], ["Ni", "8d", 0.1158, 0.0473, 0.0996], ["Al", "8d", 0.1861, 0.5831, 0.8663]], "relaxed_in": "r²SCAN", "starting_structure": "a calculated one from the Alexandria database"}, "values": {"filled_shells": {"La 5d": {"electrons_per_atom": 2.3, "centre_eV": -1.94, "lower_mark_eV": -4.7, "upper_mark_eV": -0.3}, "La 4f": {"electrons_per_atom": 0.2, "centre_eV": -1.43, "lower_mark_eV": -3.0, "upper_mark_eV": -0.2}, "Ni 3d": {"electrons_per_atom": 8.9, "centre_eV": -1.93, "lower_mark_eV": -2.8, "upper_mark_eV": -1.2}, "Al 3p": {"electrons_per_atom": 2.2, "centre_eV": -2.19, "lower_mark_eV": -4.2, "upper_mark_eV": -0.3}}, "states_at_the_fermi_level_per_eV_per_atom": 0.73, "mean_states_per_eV_per_atom_in_ranges_from_the_fermi_level": {"−1.5 to 0 eV": 0.77, "−0.3 to 0 eV": 0.8, "0 to 0.3 eV": 0.61, "0 to 1.5 eV": 0.8}, "shares_at_the_fermi_level_percent": {"La 5d": 44, "Al 3p": 20, "Ni 3d": 18, "La 4f": 5, "the rest": 13}, "states_at_the_fermi_level_per_eV_per_atom_of_its_element": {"La 5d": 0.84, "La 4f": 0.097, "Ni 3d": 0.36, "Al 3p": 0.59}}, "ground_state": {"method": "r²SCAN", "program": "our DFT code", "energy_above_hull_meV_per_atom": 12, "magnetic_order": "none"}, "notes_on_the_results": {"notes": ["Within 1.5 eV of the Fermi level the density of states, per eV and atom and averaged over about 0.1 eV, is highest (2.42) at the lower end of that range. Within 1.5 eV of the Fermi level it is lowest (0.51) at −1.10 eV."]}, "run_times": {"this_property": ["Our DFT code, r²SCAN single point with density of states (32 atoms, 90 k-points, 450-point k-mesh for the density of states): 3.6 min on 16 vCPUs (Intel Xeon)."]}}